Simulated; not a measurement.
{"formula": "Rb2AmO4", "space_group": "I4/mmm", "property": "band gap", "method": {"name": "HSE06, without phonons or spin–orbit coupling", "program": "our DFT code", "known_error": "We have no test on such magnets, and in our tests on four magnetic dioxides of actinides HSE06 missed the measured gap by 0.3 eV on average."}, "notes": ["Whether the gap is direct is judged in the zone of the magnetic cell, which is twice as large as the crystal's primitive cell and folds its bands.", "With americium this gap may depend on the code: in our one test, of its diiodide, VASP's was 0.4 eV narrower than our DFT code's.", "HSE06 with spin–orbit coupling isn't set up here for magnets.", "Spin–orbit coupling, which is left out, splits a partly filled f shell, and may change this gap markedly.", "The remaining notes are on the crystal's structure and ground state.", "Nearly all the compounds of Am from which the hull is built are copies of like elements' compounds, so a missing competing phase is likelier than usual.", "A partly filled 5f shell has several states in r²SCAN, and a calculation can end in one that is up to 0.1 eV per atom above the lowest, with another gap and another ranking of the magnetic orders. In our tests against measurement, r²SCAN bound trivalent americium too weakly, by about 0.8 eV for each Am atom, and tetravalent by 0.4. So it can make americium divalent where it really isn't.", "r²SCAN puts the filled 5f levels of americium too high and the empty ones too low, so the real gap may be much wider than r²SCAN's, as it was by 1.5 to 2 eV in our tests of three dioxides.", "r²SCAN can choose the wrong magnetic order, or give one to a crystal that really has none."], "caution": "Some of these results are doubtful; see the notes after them.", "values": {"band_gap_eV": 1.66, "gap_type": "indirect", "least_direct_gap_eV": 1.97, "band_gap_with_spin_orbit_eV": null}, "structure": {"cell": {"a": 4.356, "c": 13.706}, "sites": [["Rb", "4e", 0, 0, 0.3522], ["Am", "2a", 0, 0, 0], ["O", "4c", 0, 0.5, 0], ["O", "4e", 0, 0, 0.1372]], "relaxed_in": "r²SCAN", "starting_structure": "a guess, made by putting other elements into another crystal's structure, with its cell estimated from like compounds, by learned potentials and a fit to DFT's volumes"}, "ground_state": {"method": "r²SCAN", "program": "our DFT code", "energy_above_hull_meV_per_atom": 0, "band_gap_eV": 0.33, "band_gap_with_spin_orbit_eV": 0.31, "magnetic_order": "antiferromagnetic"}, "notes_on_the_results": {"notes": ["HSE06's state is the lower of two that were found with the d or f orbitals filled differently, by 44 meV per atom.", "The remaining notes are on the crystal's structure and ground state.", "One compound that might be among its lowest competing phases, Rb₈Am₉O₃₁ (structure by analogy, space group Pbcn, with 192 atoms in its primitive cell), went uncalculated, so the energy above the hull may be too low.", "The ground state's moments on americium are the spins alone, without the orbital moments that spin–orbit coupling brings. The real moments on americium, and their order, may be quite different, or they may vanish."]}, "run_times": {"this_property": ["Our DFT code, HSE06 single point with band energies, 3 runs (14 atoms, 36 k-points, bands at 6 k-points, spin-polarised): 5.0 to 6.3 min each on 16 vCPUs (Intel Xeon), summing to 17 min.", "Our DFT code, PBEsol+U single point, 7 runs (14 atoms, 12 k-points, spin-polarised): 7 to 15 s each on 4 vCPUs (Intel Xeon), summing to 83 s.", "Our DFT code, PBEsol+U search for the lowest filling of the orbitals (14 atoms, 12 k-points, spin-polarised, light settings): 55 s on 4 vCPUs (Intel Xeon).", "Our DFT code, HSE06 single point (14 atoms, 36 k-points, spin-polarised): 88 s on 16 vCPUs (AMD EPYC).", "Together these used 5.2 vCPU-hours."]}}